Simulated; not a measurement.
{"fragment": "NH3", "formula": "H3N", "covered_by": "(CH3)3CN*, 5 in the cell, or 2.9 a nm²", "face": "Mo(110)", "about": "Part of a network of reactions for the thermal atomic layer deposition of Mo on itself. The slab was cut from the crystal at rev-vdW-DF2's lattice (a = 3.149 Å), and is 6.7 Å thick, with its lowest 50% of atoms held. In rev-vdW-DF2's tests of this slab with Cl, CO and an adatom, a finer k-mesh than the energies' moved an energy of adsorption by up to 0.03 eV (1.5%), a wider cell (where the site was the same) by 0.02 eV (0.8%), and more held layers by 0.02 eV (0.9%), where the percentages are of those energies' mean size. ", "method": "Plane-wave PAW DFT in our DFT code. rev-vdW-DF2 made the structures and vibrations, from starts that learned potentials proposed, and r²SCAN+rVV10, optB88-vdW and RPBE are single points on those structures. optB88-vdW is close kin to rev-vdW-DF2, so their agreement shows little. RPBE has no dispersion, so it binds large fragments too weakly, to the slab and to each other. A star marks what is adsorbed. Energies are electronic, with no zero-point energy unless they say so. PET-MAD ran with D3 dispersion. The slab is Mo100, with its lowest 50 atoms held, in a cell of 1.75 nm² by 25 Å, with a dipole correction. Its k-mesh is 2×2 shifted for structures and 3×3 for energies, which are extrapolated from a Gaussian smearing of 0.2 eV. Each energy had a search for lower electronic states. rev-vdW-DF2's also tested for a magnet, and the other methods have spin only where it found one. In a bond or a structure the slab's atoms are marked (s) and the layer's (l), and z is from the slab's highest atom under the layer alone. Atoms count as bonded within 1.22 times the sum of their covalent radii plus 0.1 Å, and hollows of different stacking aren't told apart. Wavenumbers are with the slab held still, so by the reduced mass the stretch of a bond to one of its atoms is too low, by up to about half where that atom is much the lighter. The layer is held still too, so the stretch of a heavy atom's bond to one of its light atoms can be several times too low. The layer's copies are spectators, and whatever the equation names is added to them. Every structure has that same count, which stay whole on the slab but are arranged anew, and its energy is taken against the layer alone, as its own search arranged it, which needn't be the lowest way. What is added can squeeze the spectators into the rest of a small cell, which can cost more than on a wide face at this coverage. Only a metal atom that is added, bare or in a complex, may bond to spectators, and not if one of its ligands is their like. Any other bond to one counts as another species, and so as another step. Whether such a layer would form, or last at a process's temperature, isn't tested here.", "the_layer_alone_in_rev-vdW-DF2": {"copies_by_their_bonds": {"N to 3 Mo": 5}}, "known_errors": ["Against 9 binding energies of H, O and small molecules on Ru, Rh and Ir, derived from measurements, the mean absolute error was 0.33 eV (29% of the mean size) in rev-vdW-DF2, 0.49 (43%) in r²SCAN+rVV10, 0.33 (29%) in optB88-vdW and 0.29 (25%) in RPBE. In rev-vdW-DF2, all of them were too strong. RPBE's error is mostly that of NH₃ and two alkanes, which it binds too weakly or not at all. In rev-vdW-DF2, 7 differences between them of over 0.2 eV (0.61 on average) were 25% off, and 100% had the right sign. So rev-vdW-DF2 missed our pass mark (0.2 eV and 25%, with differences under 50% off and 85% right in sign). Trends between faces are barely tested. No measured case had a halogen, a precursor or a large ligand, or was on Mo or a compound.", "That check is of clean faces. Among spectators only two values were checked, water's binding among O on Ru and CO's barrier to burning among O on Rh (with 0.44 of a layer, against the measured 0.5), and the mean absolute error was 0.18 eV (20% of the mean size) in rev-vdW-DF2, 0.33 (37%) in r²SCAN+rVV10, 0.18 (21%) in optB88-vdW and 0.27 (30%) in RPBE. These are too few for a pass.", "A lower arrangement may exist. A fragment that is no step's reactant has seldom had such a start.", "Of 161 random states and tops on covered faces, a search twice as long from another seed found one lower by over 0.1 eV for 29 (18%), by 1.12 eV at most, and only a higher one for 25. It found one for 1 of the 2 that had none.", "In 14 random cases with no spin in the narrower cells, VASP's r²SCAN+rVV10 gave the saddles' heights over their two ends within 0.008 eV of this program's on average (1.0% of their mean size), and 0.04 eV at worst."], "search": "The learned potential PET-MAD relaxed 56 starts, and then 32 changes to the lowest. Another learned potential relaxed the lowest again. DFT relaxed 4 of the proposed structures.", "reaction": "NH3(g) → NH3*", "its_energy_eV": {"covered": {"rev-vdW-DF2": -0.81, "r²SCAN+rVV10": -0.88, "optB88-vdW": -0.84, "RPBE": -0.12, "range": "0.76 eV, 115% of their mean size (0.07 eV without RPBE)", "signs": "agree"}, "clean": {"rev-vdW-DF2": -1.12, "r²SCAN+rVV10": -1.21, "optB88-vdW": -1.12, "RPBE": -0.67}}, "rise_from_the_clean_face_eV": {"rev-vdW-DF2": 0.31, "r²SCAN+rVV10": 0.33, "optB88-vdW": 0.28, "RPBE": 0.55, "range": "0.27 eV, 73% of their mean size (0.05 eV without RPBE)", "signs": "agree"}, "in_rev-vdW-DF2": {"bonded": "N to 1 Mo", "bonded_on_the_clean_face": "N to 1 Mo", "bonds_to_the_slab_Å": {"N1–Mo(s)": [2.31]}, "own_bonds_Å": {"N1–H2": 1.02, "N1–H3": 1.02, "N1–H4": 1.02}, "bader_charge_e": 0.05, "bader_charges_e": {"N1": -1.07, "H2": 0.37, "H3": 0.37, "H4": 0.38}, "work_function_eV": {"the_layer_alone": 3.5, "with_it": 3.25}, "wavenumbers_cm-1": "111 158 178 308 474 524 1122 1568 1573 3316 3426 3435", "to_the_nearest_spectators_Å": ["H3–H(l) 2.00", "H4–H(l) 2.04", "H3–H(l) 2.09"], "structure_Å": "N1 0.00 0.00 2.31; H2 -0.96 0.24 2.57; H3 0.21 -0.91 2.74; H4 0.63 0.71 2.71; Mo(s) 0.26 -0.16 0.03; H(l) 2.02 -1.66 3.15; H(l) 2.21 1.97 2.95; H(l) -1.01 -2.61 2.79"}, "notes": ["Some of the clean face's values are from a cell of another width."], "run_times": ["a search for a fragment's layers with the learned potential PET-MAD (226 atoms): 4,236 s on 16 vCPUs (AMD EPYC).", "anneals by molecular dynamics, and relaxations with a learned potential, and not DFT (170 atoms): 142 s on one shared H100.", "relaxations with a learned potential, and not DFT, 2 runs (170 to 174 atoms): 2 s each on one shared H100.", "rev-vdW-DF2 relaxation of a slab in our DFT code, 8 runs (170 to 174 atoms): 277 to 746 s each on 16 vCPUs (AMD EPYC).", "a run of our DFT code that needed more memory, 2 runs (170 to 174 atoms): 297 to 753 s each on 16 vCPUs (AMD EPYC, Intel Xeon).", "rev-vdW-DF2 single point on a slab in our DFT code, with a search for lower electronic states, 2 runs (170 to 174 atoms): 303 to 334 s each on 32 vCPUs (AMD EPYC).", "a search for a fragment's poses with the learned potential PET-MAD (104 atoms): 131 s on 16 vCPUs (Intel Xeon).", "a search for a fragment's poses among spectators with the learned potential PET-MAD (174 atoms): 461 s on 16 vCPUs (AMD EPYC).", "r²SCAN+rVV10 single point on a slab in our DFT code, with a search for lower electronic states, 2 runs (170 to 174 atoms): 345 to 684 s each on 16 vCPUs (AMD EPYC, Intel Xeon).", "optB88-vdW single point on a slab in our DFT code, with a search for lower electronic states, 2 runs (170 to 174 atoms): 108 to 172 s each on 16 vCPUs (AMD EPYC, Intel Xeon).", "RPBE single point on a slab in our DFT code, with a search for lower electronic states, 2 runs (170 to 174 atoms): 95 to 105 s each on 16 vCPUs (AMD EPYC).", "rev-vdW-DF2 single point on a slab in our DFT code, with a search for lower electronic states (170 atoms): 82 s on 16 vCPUs (AMD EPYC).", "rev-vdW-DF2 force constants of an adsorbate by finite differences in our DFT code (174 atoms): 886 s on 16 vCPUs (AMD EPYC)."]}